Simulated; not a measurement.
{"material": "amorphous SiO₂/largely crystalline HfO₂ with an oxide layer of 50% Bi and 50% La", "family": "dipole layers between amorphous silica and largely crystalline hafnia", "design": {"dopant": "La", "codopant": "Bi", "share": 50}, "added_cations_1e14_per_cm2": {"Bi": 3.63, "La": 3.63}, "method": "Learned potentials made this structure. NEP89 quenched the two films, and PET-MAD relaxed them, and then, with every mass set to 25 u, melted the middle of the stack at 5000 K, held it at 3200 K for 4.5 ps, cooled it to 1400 K in 9 ps and then to 100 K, and relaxed it. r²SCAN at 500 eV (PAW, Γ point, dipole correction) then relaxed it for up to 12 steps, towards 0.12 eV/Å. Atoms tagged 0 stayed where the potentials put them, and those tagged 2 moved as one body. The undoped stacks' and crystalline oxides' values were calculated beforehand in the DFT code, with the same PAW files. A threshold shift is the vacuum step of a blank, which is the same stack with a layer of HfO₂, less this stack's.", "check_against_measurements": "This method missed its check: for six elements, differences between mean shifts were 0.32 V off, where 0.25 was allowed and predicting no change gives 0.44. That supports a large change's direction, and not its size. The other quantities are unchecked. No measured shift was compared for Bi.", "limits": "There is no silicon channel, gate metal or fixed charge, and the layer was put at the interface by hand. The potentials have no explicit long-range electrostatics. PET-MAD's energies favour large dipoles more than r²SCAN's do, so it probably exaggerates differences between layers. The slab's free faces can set its gap. The melt's height is fixed by an assumed volume for each oxide, which the added thickness mostly repeats.", "note": "This is one small glass. Its step scatters from glass to glass by 0.6 to 1.2 V, depending on the layer, so only the mean of many is a prediction. A state's shares are as the DFT code divides it among the atoms, and another division would give other shares.", "zero_of_the_shifts": "The blank only adds HfO₂ to HfO₂, which should shift nothing, yet its vacuum step lies 0.26 ± 0.05 V from that of the stack with no layer, for an unknown cause. So the zero of these shifts is unsure by about that much, and those from the blank were mostly more negative than the measured ones.", "threshold_shift_of_all_cells_V": {"mean": -0.727, "standard_error": 0.077, "cells": 128, "mean_from_the_stack_with_no_layer": -0.463}, "r2SCAN": {"vacuum_step_hafnia_less_silica_eV": -0.721, "slab_gap_eV": 4.05, "highest_filled_state_shares": {"O": 0.95, "Si": 0.0, "Hf": 0.04, "La": 0.0, "Bi": 0.0}, "lowest_empty_state_shares": {"O": 0.44, "Si": 0.03, "Hf": 0.04, "La": 0.06, "Bi": 0.43}, "threshold_shift_V": -0.702, "largest_force_left_eV_per_angstrom": 0.043, "dopants": {"Bi": {"effective_coordination_number": 4.08, "oxygen_bond_angstrom": 2.223, "share_of_its_oxygens_on_Si": 0.53, "share_of_its_oxygens_on_Hf": 0.41}, "La": {"effective_coordination_number": 4.82, "oxygen_bond_angstrom": 2.389, "share_of_its_oxygens_on_Si": 0.59, "share_of_its_oxygens_on_Hf": 0.45}}, "Si_O_Si_bridges": 40, "oxygens_on_one_Si": 16, "O_O_bonds": 0}, "structure_from_the_learned_potentials": {"cell_angstrom": [10.5, 10.5, 30.0], "elements": "O O Si O O O O O O Si Si O Si Si Si O O O Si O O O Si O O O Si Si O O Si O O O Si O Si O O Si O O O O O Si O Si O Si Si O O Si Si Si O O O O O Si O O O O Si Si O O O O Hf Hf O Hf O O Hf O Hf O O Hf Hf O Hf O Hf O O O O O O Hf O O O O O Hf O Hf O O Hf Hf O O Hf O O O O O O O O O Hf O O O O Hf O O Hf Hf Hf O O Hf O Hf Hf O O O O O Hf O O O La O O La Bi O O O O Bi O Bi Bi La O O La O", "tags": "10000100011111010100010000011110100100011101110110011100100100010010101011121212111122212122221111112211112121212221212212112212111122222222112211111111111111111111", "positions_angstrom": [[5.041, 4.364, 10.338], [2.27, 1.735, 8.595], [4.449, 5.534, 6.397], [8.019, 7.15, 5.405], [8.524, 3.012, 6.629], [8.432, 4.638, 10.989], [5.318, 6.712, 5.656], [0.569, 9.319, 8.845], [6.514, 10.289, 7.895], [3.168, 0.85, 9.63], [0.256, 8.398, 11.985], [6.011, 8.468, 10.04], [10.081, 1.018, 12.141], [5.583, 1.695, 15.601], [6.81, 8.898, 8.712], [6.594, 1.507, 14.32], [5.598, 1.404, 6.032], [8.366, 8.978, 9.349], [6.651, 0.181, 6.297], [6.735, 7.722, 7.602], [9.37, 0.597, 8.048], [4.412, 5.568, 15.431], [8.494, 4.187, 7.742], [1.124, 5.967, 8.52], [9.398, 8.479, 7.096], [2.342, 7.92, 7.374], [1.857, 1.486, 7.007], [9.621, 3.71, 10.422], [4.626, 0.961, 10.27], [9.416, 7.785, 12.658], [7.507, 0.233, 13.792], [7.057, 4.287, 8.442], [2.932, 3.188, 11.68], [2.818, 5.676, 6.303], [5.484, 4.293, 8.787], [6.813, 6.64, 13.258], [4.62, 2.615, 6.53], [8.17, 0.663, 5.86], [8.886, 5.684, 7.326], [2.08, 8.139, 14.403], [4.64, 0.32, 15.78], [7.724, 9.749, 15.074], [1.88, 10.378, 6.775], [1.343, 6.838, 14.949], [0.482, 4.581, 10.705], [1.225, 5.909, 10.153], [4.791, 5.529, 7.992], [4.416, 7.148, 15.769], [3.377, 0.987, 13.256], [1.972, 9.331, 8.008], [1.638, 6.504, 7.054], [9.716, 2.166, 11.02], [6.487, 1.705, 16.948], [3.733, 4.592, 11.337], [9.27, 1.555, 6.725], [6.573, 7.714, 5.983], [0.547, 7.302, 10.74], [0.367, 1.914, 6.448], [4.869, 4.063, 5.797], [0.902, 1.685, 12.909], [4.868, 2.918, 8.131], [9.285, 6.987, 6.443], [3.149, 9.836, 9.0], [5.945, 7.688, 16.022], [9.59, 3.572, 8.77], [6.321, 9.27, 5.51], [2.383, 1.754, 12.202], [9.541, 9.507, 8.352], [2.205, 0.758, 10.945], [3.066, 2.214, 6.21], [2.767, 5.696, 10.614], [0.346, 6.641, 6.052], [8.802, 4.659, 17.176], [4.938, 4.451, 20.482], [8.222, 3.217, 18.62], [3.198, 0.847, 23.058], [3.252, 8.606, 20.567], [8.448, 9.939, 22.579], [4.996, 9.721, 20.493], [6.697, 7.534, 24.593], [1.406, 9.686, 20.393], [6.716, 5.806, 20.998], [4.883, 3.072, 18.931], [6.63, 1.928, 19.127], [10.198, 6.095, 23.069], [3.194, 4.721, 24.543], [8.451, 3.43, 24.166], [3.401, 7.2, 17.052], [4.949, 8.682, 24.163], [5.016, 5.874, 19.041], [1.449, 7.211, 22.777], [4.947, 1.965, 22.772], [4.948, 7.213, 22.775], [3.196, 9.971, 24.526], [6.71, 9.961, 12.615], [8.439, 9.765, 20.412], [1.798, 3.114, 18.742], [1.395, 8.226, 18.906], [6.673, 0.641, 20.905], [10.177, 0.573, 20.765], [10.196, 7.533, 24.592], [3.198, 6.094, 23.069], [1.752, 9.536, 15.182], [1.538, 4.455, 20.414], [6.72, 3.308, 20.685], [3.253, 0.582, 20.972], [6.697, 6.097, 23.066], [3.285, 1.844, 19.393], [10.202, 2.28, 24.586], [3.206, 3.296, 20.84], [8.448, 8.685, 24.164], [4.956, 0.532, 18.924], [8.453, 4.689, 22.586], [1.452, 1.965, 22.767], [1.444, 9.936, 22.579], [3.201, 5.854, 20.885], [6.7, 9.977, 24.535], [1.738, 0.5, 18.875], [4.953, 9.938, 22.58], [10.203, 4.723, 24.544], [10.2, 7.103, 19.143], [3.198, 2.277, 24.593], [6.736, 8.56, 20.83], [10.223, 5.841, 20.806], [4.944, 4.687, 22.587], [4.947, 3.43, 24.168], [5.183, 8.391, 18.834], [6.698, 4.724, 24.537], [3.274, 7.163, 19.128], [6.687, 7.088, 19.444], [8.446, 4.367, 20.486], [8.263, 5.711, 18.969], [8.447, 7.214, 22.775], [10.2, 0.846, 23.06], [6.698, 2.283, 24.589], [1.448, 8.68, 24.164], [6.698, 0.848, 23.061], [3.2, 7.531, 24.595], [10.197, 9.975, 24.534], [8.449, 1.964, 22.773], [10.379, 3.609, 16.708], [10.056, 6.253, 17.24], [1.451, 3.429, 24.165], [1.448, 4.685, 22.584], [10.111, 8.583, 20.598], [4.582, 2.906, 15.295], [7.836, 6.822, 11.25], [1.669, 8.411, 12.818], [3.734, 7.99, 14.502], [4.771, 9.672, 11.675], [2.636, 0.889, 15.263], [8.315, 8.24, 18.769], [1.644, 5.763, 18.858], [8.035, 0.396, 18.762], [8.902, 0.88, 13.231], [7.938, 7.281, 14.878], [4.27, 5.198, 12.698], [5.678, 4.542, 14.138], [10.395, 1.907, 18.723], [1.641, 5.258, 16.515], [10.236, 3.347, 20.36], [7.64, 5.219, 15.705], [6.542, 9.743, 17.155], [10.403, 9.983, 11.6]]}, "structure_after_r2SCAN": {"cell_angstrom": [10.5, 10.5, 30.0], "elements": "O O Si O O O O O O Si Si O Si Si Si O O O Si O O O Si O O O Si Si O O Si O O O Si O Si O O Si O O O O O Si O Si O Si Si O O Si Si Si O O O O O Si O O O O Si Si O O O O Hf Hf O Hf O O Hf O Hf O O Hf Hf O Hf O Hf O O O O O O Hf O O O O O Hf O Hf O O Hf Hf O O Hf O O O O O O O O O Hf O O O O Hf O O Hf Hf Hf O O Hf O Hf Hf O O O O O Hf O O O La O O La Bi O O O O Bi O Bi Bi La O O La O", "tags": "10000100011111010100010000011110100100011101110110011100100100010010101011121212111122212122221111112211112121212221212212112212111122222222112211111111111111111111", "positions_angstrom": [[5.092, 4.388, 10.34], [2.27, 1.735, 8.595], [4.449, 5.534, 6.397], [8.019, 7.15, 5.405], [8.524, 3.012, 6.629], [8.464, 4.699, 10.956], [5.318, 6.712, 5.656], [0.569, 9.319, 8.845], [6.514, 10.289, 7.895], [3.198, 0.852, 9.622], [0.418, 8.567, 11.923], [6.043, 8.493, 10.059], [10.219, 1.181, 12.096], [5.76, 2.158, 15.532], [6.81, 8.898, 8.712], [6.692, 1.918, 14.197], [5.598, 1.404, 6.032], [8.374, 8.971, 9.345], [6.651, 0.181, 6.297], [6.735, 7.722, 7.602], [9.37, 0.597, 8.048], [4.696, 6.07, 15.352], [8.494, 4.187, 7.742], [1.124, 5.967, 8.52], [9.398, 8.479, 7.096], [2.342, 7.92, 7.374], [1.857, 1.486, 7.007], [9.683, 3.804, 10.4], [4.667, 0.976, 10.225], [9.607, 7.9, 12.602], [7.618, 0.637, 13.732], [7.057, 4.287, 8.442], [2.983, 3.302, 11.656], [2.818, 5.676, 6.303], [5.484, 4.293, 8.787], [6.922, 7.001, 13.143], [4.62, 2.615, 6.53], [8.17, 0.663, 5.86], [8.886, 5.684, 7.326], [2.339, 8.455, 14.273], [4.874, 0.766, 15.8], [7.985, 10.246, 15.028], [1.88, 10.378, 6.775], [1.726, 7.091, 14.784], [0.502, 4.723, 10.711], [1.306, 5.999, 10.147], [4.791, 5.529, 7.992], [4.728, 7.67, 15.622], [3.532, 1.178, 13.256], [1.972, 9.331, 8.008], [1.638, 6.504, 7.054], [9.906, 2.281, 10.942], [6.765, 2.277, 16.794], [3.807, 4.679, 11.332], [9.27, 1.555, 6.725], [6.573, 7.714, 5.983], [0.725, 7.435, 10.713], [0.367, 1.914, 6.448], [4.869, 4.063, 5.797], [1.026, 1.802, 12.912], [4.868, 2.918, 8.131], [9.285, 6.987, 6.443], [3.149, 9.836, 9.0], [6.239, 8.227, 15.851], [9.59, 3.572, 8.77], [6.321, 9.27, 5.51], [2.496, 1.861, 12.196], [9.541, 9.507, 8.352], [2.286, 0.83, 10.972], [3.066, 2.214, 6.21], [2.847, 5.76, 10.574], [0.346, 6.641, 6.052], [9.186, 5.284, 17.034], [5.34, 5.121, 20.326], [8.623, 3.837, 18.465], [3.614, 1.539, 22.898], [3.641, 9.287, 20.421], [8.864, 10.631, 22.42], [5.388, 10.387, 20.354], [7.112, 8.226, 24.433], [1.809, 10.373, 20.223], [7.13, 6.474, 20.848], [5.286, 3.749, 18.772], [7.016, 2.578, 18.98], [10.613, 6.787, 22.91], [3.61, 5.412, 24.383], [8.867, 4.122, 24.006], [3.739, 7.815, 16.9], [5.365, 9.374, 24.004], [5.42, 6.535, 18.889], [1.865, 7.903, 22.617], [5.362, 2.657, 22.613], [5.364, 7.905, 22.615], [3.611, 10.663, 24.366], [6.812, 10.246, 12.658], [8.853, 10.43, 20.259], [2.209, 3.802, 18.557], [1.804, 8.91, 18.74], [7.078, 1.322, 20.752], [10.593, 1.245, 20.612], [10.612, 8.225, 24.432], [3.614, 6.786, 22.91], [1.948, 9.797, 15.112], [1.933, 5.127, 20.277], [7.118, 3.978, 20.526], [3.65, 1.268, 20.814], [7.113, 6.789, 22.907], [3.693, 2.519, 19.233], [10.617, 2.972, 24.426], [3.604, 3.972, 20.68], [8.864, 9.376, 24.004], [5.346, 1.19, 18.797], [8.869, 5.381, 22.427], [1.868, 2.656, 22.608], [1.859, 10.628, 22.419], [3.611, 6.537, 20.727], [7.116, 10.668, 24.376], [2.178, 1.168, 18.682], [5.369, 10.629, 22.42], [10.618, 5.415, 24.384], [10.629, 7.76, 18.965], [3.614, 2.969, 24.433], [7.147, 9.236, 20.67], [10.625, 6.52, 20.646], [5.359, 5.379, 22.427], [5.363, 4.122, 24.008], [5.56, 9.035, 18.709], [7.114, 5.415, 24.378], [3.669, 7.841, 18.987], [7.094, 7.74, 19.309], [8.844, 5.026, 20.341], [8.637, 6.343, 18.81], [8.862, 7.906, 22.615], [10.616, 1.537, 22.9], [7.114, 2.975, 24.429], [1.864, 9.372, 24.004], [7.114, 1.54, 22.901], [3.616, 8.223, 24.436], [10.613, 10.666, 24.375], [8.865, 2.656, 22.613], [10.736, 4.155, 16.601], [10.458, 6.831, 17.097], [1.866, 4.121, 24.006], [1.864, 5.377, 22.424], [10.521, 9.251, 20.414], [4.716, 3.343, 15.241], [7.981, 6.911, 11.178], [1.855, 8.699, 12.706], [4.017, 8.433, 14.293], [4.884, 9.777, 11.769], [2.831, 1.144, 15.287], [8.709, 8.884, 18.603], [2.03, 6.441, 18.735], [8.409, 1.041, 18.611], [8.99, 1.227, 13.117], [8.155, 7.755, 14.682], [4.36, 5.325, 12.67], [5.87, 4.924, 14.081], [10.789, 2.588, 18.502], [2.088, 5.66, 16.471], [10.644, 4.029, 20.163], [7.994, 5.742, 15.563], [6.936, 10.313, 17.083], [10.464, 10.13, 11.578]]}, "run_times": ["melt and quench of 2 cells with the learned potential PET-MAD, 64 runs (164 atoms): 2,328 to 7,603 s each on 4 vCPUs (AMD EPYC, Intel Xeon).", "r²SCAN relaxation, 128 runs (164 atoms): 131 to 1,027 s each on 16 vCPUs (AMD EPYC, Intel Xeon).", "HSE06 single point, 4 runs (164 atoms): 417 to 1,067 s each on 16 vCPUs (AMD EPYC, Intel Xeon)."]}